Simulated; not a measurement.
{"material": "perovskite BaZrO₃, as a (111) film at 0% biaxial strain", "wanted": "its permittivity, soft modes and gap, as a capacitor's dielectric", "series": ["perovskite BaMO₃, as a (111) film at 0% biaxial strain: M changes", "perovskite BaZrO₃, as a (hkl) film at 0% biaxial strain: the film's plane changes", "perovskite AZrO₃, as a (111) film at 0% biaxial strain: A changes", "perovskite BaZrO₃, as a (111) film under biaxial strain: the strain changes"], "method": "Plane-wave PAW DFT in VASP 6.6.1 (a patched build, r10), at 0 K and without spin, in a neutral periodic cell, Ba₄Zr₄O₁₂. It has a cutoff of 600 eV, mostly the GW potentials, a correction for Pulay stress, and 16 k-points, moved a quarter of a step off Γ. The learned potential PET-MAD searched for distortions from 33 shaken starts, and PBEsol relaxed its lowest 3 minima and went on from the lowest. Each functional relaxed the atoms and the lattice itself, and went on downhill wherever a vibration at Γ was unstable, alone or with a strain, whose stiffness was taken from the learned potential. So only distortions with this cell's period were tried. The film is a bulk cell with no surfaces, which can stretch and shear out of its plane. Its strain is counted from the stress-free cell's lattice in the same functional, made cubic at its own volume, and is positive in tension. Force constants are by central differences: along all 57 directions in PBEsol, and along the soft and polar ones (14 in r²SCAN+rVV10 and 15 in the LDA) in the others, with PBEsol's between the rest. Optical permittivities and Born charges are by perturbation theory, which VASP doesn't have for meta-GGAs. So each permittivity that is labelled r²SCAN+rVV10 has that functional's structure and forces, but PBEsol's optical part and Born charges on that structure. For fields of 1 MV/cm, the atoms are relaxed at fixed strain under the field's forces on their zero-field Born charges, with the symmetry that the field leaves. Gaps are on a finer mesh through Γ. A hybrid's is for the r²SCAN+rVV10 structure, as PBEsol's gap there plus the hybrid's change from it on a coarse mesh. The dielectric-dependent hybrid is PBE0 with its share of exact exchange set to 1 over PBEsol's mean optical permittivity there.", "definitions": "Permittivities are relative and at fixed strain, for one domain with classical ions at 0 K, and have no part from moving walls, hopping defects or carriers. a, b and c are the conventional axes of the ideal perovskite structure, as this cell deforms them. Where it shears them, values along a, b and c are along the three perpendicular directions that lie nearest to them. A mean is a third of the trace. A numerical range is for every force constant being 0.1 eV/Å² stiffer or softer, and a permittivity is given as over a value where a direction that carries a dipole is too flat to resolve. The permittivity between two fields is the change in electric displacement over the change in field, each applied to the relaxed cell. An axis's soft mode is the lowest transverse vibration that gives at least a tenth of the ions' permittivity along it, or else the one that gives most. Where several give about a tenth, a slight change in the forces can change which that is. Even with no strain, a film's plane can split equal vibrations, and so their share. Vibrations within 5 per cm of each other count as one. A negative frequency is an imaginary one. A polar distortion is one that allows a polarisation which the ions on their ideal sites wouldn't, and may be only a dopant's off-centring. Shifts are from the nearest ideal sites, less the anions' mean shift. Their polarisation has no part from the electrons, and includes that of the atoms that move around a dopant or vacancy, which isn't ferroelectricity. Space groups hold within 0.012 Å, and coordinations are Hoppe's effective ones. A cell's framework is the bonds of the cations on Zr's sites, up to 1.3 times each one's mean length. The cell counts as its phase while it keeps most of the ideal framework's bonds, gains few others, and keeps roughly its shape, so it may be tilted, distorted, or rebuilt around a dopant.", "known_errors": ["Against measurements, where the first method is judged by marks that were set beforehand. In these checks alone, a cell with any polar distortion counts as having a 1/ε of 0, since none of the measured crystals is ferroelectric.", "1/ε of zirconates, hafnates, scandates and like perovskites at room temperature, in r²SCAN+rVV10, PBEsol and the LDA: 22 values are off by a mean 10%, 13% and 11%, or with signs −2.5%, −8% and −2.3% (mark 20%). That passes.", "1/ε between undoped oxides or their axes, in r²SCAN+rVV10, PBEsol and the LDA: 20 changes are off by 23%, 24% and 26% of their mean size (mark 50%); the sign is right in 20, 20 and 20 of 20 (mark 80%). That passes. Scored again afterwards, with each polar cell's own permittivity: 20 changes are off by 24%, 26% and 26% of their mean size; the sign is right in 20, 19 and 20 of 20.", "Anatase's soft mode under strain, with no measurement on strained rutile, in r²SCAN+rVV10, PBEsol and the LDA: 3 changes are off by 113%, 121% and 62% of their mean size (mark 50%); the sign is right in 3, 3 and 3 of 3 (mark 100%). That misses.", "The permittivity in a field has no check against measurements for such oxides.", "Undoped oxides' soft modes at room temperature, in r²SCAN+rVV10, PBEsol and the LDA: 11 values are off by a mean 17%, 27% and 15%, or with signs −14%, −27% and −9% (mark 15%). That misses.", "Lattice constants from rutile to RuO₂, IrO₂ and SnO₂, in r²SCAN+rVV10, PBEsol and the LDA: 6 changes are off by 10%, 17% and 16% of their mean size (mark 20%); the sign is right in 6, 6 and 6 of 6 (mark 100%). That passes.", "Undoped oxides' lattice constants at room temperature, in r²SCAN+rVV10, PBEsol and the LDA: 12 values are off by a mean 0.2%, 0.3% and 1.2%, or with signs −0.2%, −0.3% and −1.2% (mark 0.5%). That passes.", "Undoped oxides' optical permittivity, which for the first method is PBEsol's on its structure, in r²SCAN+rVV10, PBEsol and the LDA: 7 values are off by a mean 15%, 16% and 15%, or with signs 15%, 16% and 15% (mark 10%). That misses.", "Undoped oxides' gaps, mostly optical ones, in HSE06, the dielectric-dependent hybrid, r²SCAN+rVV10, PBEsol and the LDA: 18 values are off by a mean 8%, 6%, 29%, 42% and 40%, or with signs −2.6%, 3.0%, −29%, −42% and −40% (mark 10%); 11 changes are off by 38%, 20%, 38%, 48% and 43% of their mean size (mark 50%); the sign is right in 10, 11, 10, 9 and 10 of 11 (mark 80%). That passes.", "A ferroelectric cell's permittivity is that of one frozen domain. So a dopant or strain that makes it more polar can lower it here, and yet raise it at room temperature, by bringing the Curie point nearer. No such permittivity has a check against measurements.", "A finer k-mesh moved a soft mode's force constant by up to 0.1 eV/Å² in rutile, anatase and SrTiO₃, which is about 3% of a permittivity of 100, and 30% of one of 1,000. Equivalent axes can differ by as much. Four cases were repeated whole on finer meshes, which moved their gaps by under 1%.", "In the first 63 repeats in Quantum ESPRESSO, with other potentials, PBEsol's 1/ε differed by a median 3%. Soft crystals differed more: KTaO₃'s permittivity was about 330 here and 2,500 there, and BaO's 109 and 75.", "The learned potential slightly favours polar forms. Of the first 135 cells that were searched again from another seed, two ended lower, by 1 and 4 meV per formula unit. "], "doubts": ["Some of these results are doubtful; see the notes after them."], "static_permittivity_normal_to_the_film": {"r²SCAN+rVV10": 48.4, "PBEsol": 53.8, "LDA": 47.8}, "static_permittivity_along_a_b_c": {"r²SCAN+rVV10": [47.9, 49.1, 49.1], "PBEsol": [52.7, 57.0, 57.4], "LDA": [47.0, 50.0, 50.0]}, "mean_static_permittivity": {"r²SCAN+rVV10": 48.7, "PBEsol": 55.7, "LDA": 49.0}, "optical_permittivity_along_a_b_c": {"PBEsol on the r²SCAN+rVV10 structure": [4.94, 4.93, 4.93], "PBEsol": [4.97, 4.93, 4.93], "LDA": [4.97, 4.91, 4.91]}, "normal to the film": {"static_permittivity's_numerical_range": {"r²SCAN+rVV10": [46.8, 50.1], "PBEsol": [51.8, 56.0], "LDA": [46.3, 49.5]}, "permittivity_between_fields_of_±1_MV_per_cm": {"r²SCAN+rVV10": 48.6, "PBEsol": 54.7, "LDA": 47.7}, "polarisation_gained_in_each_field_uC_per_cm2": {"r²SCAN+rVV10": [4.21, 4.21], "PBEsol": [4.76, 4.76], "LDA": [4.13, 4.13]}, "energy_stored_in_each_field_J_per_cm3": {"r²SCAN+rVV10": [2.1, 2.1], "PBEsol": [2.4, 2.4], "LDA": [2.08, 2.08]}}, "soft_mode_along_a_b_c_per_cm": {"r²SCAN+rVV10": [115, 112, 112], "PBEsol": [113, 103, 103], "LDA": [123, 111, 111]}, "its_share_of_the_ions'_permittivity": {"r²SCAN+rVV10": [0.51, 0.52, 0.52], "PBEsol": [0.45, 0.57, 0.54], "LDA": [0.44, 0.55, 0.55]}, "the_cell's_lowest_and_highest_optical_vibration_per_cm": {"PBEsol": [22, 788]}, "gap_eV": {"r²SCAN+rVV10": 3.74, "PBEsol": 3.25, "LDA": 3.28, "HSE06": 4.75, "dielectric-dependent hybrid": 5.07}, "dielectric-dependent_hybrid's_share_of_exact_exchange": 0.203, "space_group": {"r²SCAN+rVV10": "C2/m", "PBEsol": "P-1", "LDA": "C2/c"}, "a_b_c_A": {"r²SCAN+rVV10": [4.196, 4.193, 4.193], "PBEsol": [4.187, 4.174, 4.174], "LDA": [4.159, 4.14, 4.14]}, "angles_deg": {"r²SCAN+rVV10": [90.0, 90.0, 90.0], "PBEsol": [90.1, 89.9, 89.9], "LDA": [90.2, 89.9, 89.9]}, "volume_per_formula_unit_A3": {"r²SCAN+rVV10": 73.77, "PBEsol": 72.95, "LDA": 71.29}, "mean_polar_shift_of_Zr_along_a_b_c_A": {"r²SCAN+rVV10": [0.0, 0.0, 0.0], "PBEsol": [0.0, 0.0, 0.0], "LDA": [0.0, 0.0, 0.0]}, "mean_angle_at_the_anions_that_join_octahedra_deg": {"r²SCAN+rVV10": 176.2, "PBEsol": 172.1, "LDA": 171.1}, "as_a_film": {"normal_along_a_b_c": [0.58, 0.58, 0.58], "mean_stress_in_the_plane_GPa": {"r²SCAN+rVV10": 0.0, "PBEsol": 0.1, "LDA": 0.1}, "energy_over_the_stress-free_cell_meV_per_formula_unit": {"r²SCAN+rVV10": 0.0, "PBEsol": 0.1, "LDA": 0.4}}, "what_explains_them_in_r²SCAN+rVV10": {"by_element": {"Ba": {"mean_bond_A": 2.96, "shortest_bond_A": 2.889, "coordination": 11.9, "largest_shift_A": 0.0, "mean_PBEsol_born_charge_along_a_b_c_e": [2.76, 2.74, 2.74]}, "Zr": {"mean_bond_A": 2.098, "shortest_bond_A": 2.098, "coordination": 6.0, "largest_shift_A": 0.0, "mean_PBEsol_born_charge_along_a_b_c_e": [6.11, 6.1, 6.1]}, "O": {"largest_shift_A": 0.1, "mean_PBEsol_born_charge_along_a_b_c_e": [-2.96, -2.95, -2.95]}}, "framework's_bonds": {"ideal": 24, "lost": 0, "new": 0}, "valence_edge": {"over_the_mean_potential_at_the_oxygen_cores_eV": 121.67, "elements'_shares": {"O": 0.99}}, "conduction_edge": {"over_the_mean_potential_at_the_oxygen_cores_eV": 125.42, "elements'_shares": {"Zr": 0.89, "Ba": 0.07}}}, "changes": {"from": "perovskite BaZrO₃, stress-free", "1000 over the mean static permittivity": {"r²SCAN+rVV10": -0.1, "PBEsol": -0.1, "LDA": -0.1, "methods_agree_on_the_sign": "too close to tell"}, "the gap, in eV": {"r²SCAN+rVV10": 0.0, "PBEsol": 0.0, "LDA": 0.0, "HSE06": 0.0, "dielectric-dependent hybrid": 0.0, "methods_agree_on_the_sign": "too close to tell"}}, "r²SCAN+rVV10_structure": {"cell_A": [[4.199, 4.192, -0.002], [4.194, -4.194, 0.0], [-0.005, 0.002, -8.386]], "fractional_positions": {"Ba": "0.0000 0.0000 0.5000; 0.0000 0.0000 0.0000; 0.5000 0.5000 0.5000; 0.5000 0.5000 0.0000", "Zr": "0.0000 0.5000 0.7500; 0.0000 0.5000 0.2500; 0.5000 0.0000 0.7500; 0.5000 0.0000 0.2500", "O": "0.0117 0.4893 0.5000; 0.9883 0.5107 0.0000; 0.2478 0.2478 0.7611; 0.4883 0.0107 0.5000; 0.2522 0.2522 0.2389; 0.5117 0.9893 0.0000; 0.2522 0.7478 0.7505; 0.2478 0.7522 0.2495; 0.7478 0.2522 0.7495; 0.7522 0.7522 0.7389; 0.7522 0.2478 0.2505; 0.7478 0.7478 0.2611"}}, "notes_on_the_results": {"doubts": ["In r²SCAN+rVV10, PBEsol and the LDA a vibration is so flat that the space group, and the directions of any tilts or polarisation, aren't settled."]}, "run_times": ["a search with the learned potential PET-MAD, 2 runs (20 atoms): 70 to 84 s each on 16 vCPUs (AMD EPYC, Intel Xeon).", "PBEsol relaxation in VASP, 8 runs (20 atoms): 161 to 1,376 s each on 16 vCPUs (AMD EPYC, Intel Xeon).", "PBEsol forces on displaced atoms in VASP, 4 runs (20 atoms): 704 to 1,732 s each on 16 vCPUs (AMD EPYC).", "r²SCAN+rVV10 relaxation in VASP, 4 runs (20 atoms): 422 to 1,309 s each on 16 vCPUs (AMD EPYC, Intel Xeon).", "PBEsol permittivity and Born charges by perturbation theory in VASP, 3 runs (20 atoms): 764 to 907 s each on 16 vCPUs (AMD EPYC).", "r²SCAN+rVV10 forces on displaced atoms in VASP, 6 runs (20 atoms): 586 to 1,099 s each on 16 vCPUs (AMD EPYC, Intel Xeon).", "r²SCAN+rVV10 relaxation under constant forces in VASP, 4 runs (20 atoms): 454 to 1,387 s each on 16 vCPUs (AMD EPYC).", "r²SCAN+rVV10 levels on a fine mesh in VASP (20 atoms): 574 s on 16 vCPUs (AMD EPYC).", "PBEsol relaxation under constant forces in VASP (20 atoms): 598 s on 16 vCPUs (AMD EPYC).", "PBEsol levels on a fine mesh in VASP, 3 runs (20 atoms): 147 to 247 s each on 16 vCPUs (AMD EPYC, Intel Xeon).", "LDA relaxation in VASP, 2 runs (20 atoms): 296 to 333 s each on 16 vCPUs (AMD EPYC).", "LDA forces on displaced atoms in VASP, 3 runs (20 atoms): 263 to 586 s each on 16 vCPUs (AMD EPYC).", "LDA permittivity and Born charges by perturbation theory in VASP (20 atoms): 768 s on 16 vCPUs (AMD EPYC).", "LDA relaxation under constant forces in VASP (20 atoms): 276 s on 16 vCPUs (AMD EPYC).", "LDA levels on a fine mesh in VASP (20 atoms): 177 s on 16 vCPUs (AMD EPYC).", "HSE06 single point in VASP, 2 runs (20 atoms): 317 to 393 s each on 32 vCPUs (AMD EPYC).", "dielectric-dependent hybrid single point in VASP (20 atoms): 448 s on 32 vCPUs (AMD EPYC)."]}